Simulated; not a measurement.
{"formula": "PbAl(OH)2F3", "space_group": "P-1", "property": "spin–orbit splittings at the band edges", "method": {"name": "r²SCAN with spin–orbit coupling", "program": "dft", "known_error": "In our tests on 11 semiconductors with no atom heavier than tellurium, r²SCAN's split-off energies were typically 5% under the measured ones (in Carrier and Wei, arXiv:cond-mat/0403409), while its gaps are usually too narrow, and its spin splittings have had only one test against measurement (Sakano et al., arXiv:1205.3005)."}, "notes": ["The bands, and so the gap, were made self-consistent with spin–orbit coupling, with no atom moved.", "The crystal has an inversion, which with time reversal keeps every level twofold, so no band's spins are split.", "Coordinates of k are in the reciprocal axes of the conventional cell.", "The remaining notes are on the crystal's structure and ground state.", "The gap in r²SCAN+rVV10 is typically 20 to 30% too narrow, by our tests.", "With spin–orbit coupling a gap in r²SCAN+rVV10 is usually too narrow, so it needn't be nearer the real one than the gap without."], "values": {"r²SCAN_gap_without_the_coupling_eV": 5.09, "r²SCAN_gap_with_the_coupling_eV": 4.63, "valence_top_at": "near k = (0.5, 0.04, −0.46)", "conduction_bottom_at": "zone-boundary point k = (0.5, −0.5, 0)", "valence_spin_splitting_meV": 0, "valence_spin_splitting_coefficient_α_eV_Å": 0, "conduction_spin_splitting_meV": 0, "conduction_spin_splitting_coefficient_α_eV_Å": 0}, "structure": {"cell": {"a": 5.047, "b": 6.154, "c": 6.784, "alpha": 104.53, "beta": 90.45, "gamma": 107.56}, "sites": [["Pb", "2i", 0.2034, 0.3164, 0.1913], ["Al", "2i", 0.1622, 0.1884, 0.6726], ["O", "2i", 0.0975, 0.8573, 0.5501], ["O", "2i", 0.0996, 0.8962, 0.1417], ["H", "2i", 0.2668, 0.8116, 0.5286], ["H", "2i", 0.2735, 0.8576, 0.1434], ["F", "2i", 0.2016, 0.4966, 0.773], ["F", "2i", 0.4233, 0.2002, 0.8625], ["F", "2i", 0.4388, 0.259, 0.5071]], "relaxed_in": "r²SCAN+rVV10", "starting_structure": "a measured one from the Crystallography Open Database"}, "ground_state": {"method": "r²SCAN+rVV10", "program": "dft", "energy_above_hull_meV_per_atom": 0, "magnetic_order": "none"}, "notes_on_the_results": {"notes": ["Without the coupling, neither edge is a threefold level that lies clear of the other bands, so no split-off energy is given."]}, "run_times": {"this_property": ["r²SCAN single point (18 atoms, 60 k-points): 12 s on 4 vCPUs (AMD EPYC).", "r²SCAN single point (18 atoms, 216 k-points): 19 s on 16 vCPUs (Intel Xeon).", "r²SCAN single point with band energies, 3 runs (18 atoms, 60 k-points): from 6 s (bands at 30 k-points) to 12 s (bands at 190 k-points) on 16 vCPUs (AMD EPYC), summing to 24 s.", "r²SCAN+SOC single point with band energies (18 atoms, 60 k-points, with a search for the band edges over many further k-points): 21 s on 16 vCPUs (Intel Xeon).", "Together these used 18 vCPU-minutes."]}}